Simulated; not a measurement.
{"formula": "Ba4SbPO", "space_group": "I4mm", "property": "lattice thermal conductivity", "of": {"temperature_K": 600}, "method": {"name": "the phonons' Boltzmann equation by relaxation times, with three-phonon and isotope scattering, and wave-like tunnelling between branches, on forces from r²SCAN+rVV10", "program": "The DFT code and phono3py 4.13, with our own scripts for the force constants", "known_error": "In our tests near 300 K, some in PBEsol, crystals that were too anharmonic for this method or had imaginary modes came out at 0.3 to 4 times the measured value."}, "notes": ["The crystal is taken as perfectly ordered, and any mixing of its elements on one kind of site, as in a solid solution, would usually lower the conductivity, and greatly if their masses differ widely.", "An element's sites are numbered in the order in which the structure lists them.", "Wavevectors q are in the reciprocal axes of the conventional cell.", "The values leave out spin–orbit coupling.", "The remaining notes are on the crystal's structure and ground state.", "Without spin–orbit coupling, a narrow gap in r²SCAN+rVV10 of a compound of Sb, Te, Hg or Tl can be too wide as well as too narrow.", "With spin–orbit coupling a gap in r²SCAN+rVV10 is usually too narrow, so it needn't be nearer the real one than the gap without."], "caution": "Some of these results are doubtful; see the notes after them.", "values": {"conductivity_W_per_m_K": null}, "structure": {"cell": {"a": 5.131, "c": 18.069}, "sites": [["Ba", "2a", 0, 0, 0], ["Ba", "2a", 0, 0, 0.3591], ["Ba", "4b", 0, 0.5, 0.1623], ["Sb", "2a", 0, 0, 0.8057], ["P", "2a", 0, 0, 0.536], ["O", "2a", 0, 0, 0.1414]], "relaxed_in": "r²SCAN+rVV10", "starting_structure": "a calculated one from the Alexandria database"}, "ground_state": {"method": "r²SCAN+rVV10", "program": "dft", "energy_above_hull_meV_per_atom": 2, "magnetic_order": "none"}, "notes_on_the_results": {"notes": ["The conductivity isn't settled, since the fitted force constants give imaginary phonons, among them one of 5i cm⁻¹ at q = (1/2, 1/2, 0) (in the Brillouin zone of I4mm), with 97% of its kinetic energy on Ba (58% on Ba1 and 29% on Ba3), which may be the fit's error or a real instability.", "With the imaginary modes simply left out, phono3py gives 0.37 W/(m K) at 600 K, as a mean over directions, with principal values from 0.30 to 0.41. That is by relaxation times and tunnelling, and without four-phonon scattering. It may be far off, and counts as no value. In our test in DFT, five real crystals with modes of up to 110i cm⁻¹ came out at 0.3 to 1.9 times their measured conductivities.", "Its harmonic spectrum, by frozen waves, leaves it unsettled whether any mode is imaginary. The lowest came out at 6i cm⁻¹ at q = (1/2, 1/2, 0)."]}, "run_times": {"this_property": ["Drawing of randomly displaced supercells: 1 s on 4 vCPUs (AMD EPYC).", "r²SCAN+rVV10 single point, 120 runs: from 6 s (28 atoms, 2×2×2 k-mesh) to 16 s (35 atoms, 12 k-points) on 16 vCPUs (AMD EPYC), summing to 21 min.", "r²SCAN+rVV10 single point, 32 runs (21 atoms, 12 k-points): 17 to 25 s each on 4 vCPUs (AMD EPYC), summing to 11 min.", "r²SCAN DFPT permittivity and Born charges with their ground state (7 atoms, 100 k-points, 600-point k-mesh for the density and further k-points of its own for the field's response): 70 s on 16 vCPUs (AMD EPYC).", "phono3py, harmonic phonons, after a fit of force constants to given forces (7 atoms, 1,350 q-points): 25 s on 16 vCPUs (AMD EPYC).", "phono3py, phonon Boltzmann transport by relaxation times with three-phonon scattering, after a fit of force constants to given forces (7 atoms, 1,350 q-points): 1.7 min on 16 vCPUs (AMD EPYC).", "Together these used 7.2 vCPU-hours."]}}